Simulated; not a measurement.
{"formula": "HfV4Mn5", "space_group": "P4/mmm", "property": "magnetic ground state among collinear orders", "method": {"name": "r²SCAN", "program": "dft", "known_error": "On metals of V to Ni other than oxides and halides in our tests, it told rightly whether a magnet has a net moment or is an antiferromagnet in 82 of 96, made strong magnets' net moments 14% too large on average, and gave moments to 13 of 22 that have no magnetic order. Its competing phases and elements may have used any of our builds. Put on one zero, their energies agreed within 0.13 meV per atom in nine of ten, but about one magnetic run in fifty ended in another state."}, "notes": ["The moments are spins alone, and a site's is that within a sphere whose radius is about 0.4 of its atom's shortest bond.", "A label such as V1 counts that element's sites, in the structure's order.", "The values with spin–orbit coupling rest on a further run, with no atom moved and the spins started along c. All the others leave it out.", "Moments that are too large can reverse the polarisation's sign, as they do in iron.", "In our tests r²SCAN made most magnetic metals' net moments too large, a few by over half. A weak moment can be several times too large, and even a large one may not be real.", "r²SCAN's large moments on V or Mn made several metals' volumes over 5% too large in our tests."], "caution": "Some of these results are doubtful; see the notes after them.", "structure": {"cell": {"a": 3.015, "c": 15.697}, "sites": [["Hf", "1a", 0, 0, 0], ["V", "2g", 0, 0, 0.2135], ["V", "2g", 0, 0, 0.4049], ["Mn", "1d", 0.5, 0.5, 0.5], ["Mn", "2h", 0.5, 0.5, 0.1248], ["Mn", "2h", 0.5, 0.5, 0.3111]], "relaxed_in": "r²SCAN", "starting_structure": "a calculated one from the Alexandria database"}, "values": {"magnetic_order": "ferrimagnetic", "kind_of_order_is_decided_in_this_method": true, "net_moment_μB_per_formula_unit": 3.57, "magnetisation_T": 0.29, "site_moments_μB": {"Hf": -0.56, "V1": -2.02, "V2": -2.07, "Mn1": 2.79, "Mn2": 3.01, "Mn3": 2.85}, "spin_polarisation_at_fermi_level_percent": -4, "with_spin_orbit": {"sizes_of_spin_moments_μB": {"Hf": 0.57, "V": 2.05, "Mn": {"from": 2.8, "to": 2.98}}, "net_spin_moment_μB_per_formula_unit": 3.47}, "without_it_on_the_same_k_points": {"sizes_of_spin_moments_μB": {"Hf": 0.57, "V": 2.05, "Mn": {"from": 2.8, "to": 2.99}}, "net_spin_moment_μB_per_formula_unit": 3.5}, "list_of_orders": [{"order": "the ground state's order (spins opposed in all of the Mn2–V1 pairs at 2.55 Å, all of the Mn3–V2 pairs at 2.59 Å, none of the Mn2–Mn3 pairs at 2.92 Å, none of the Mn1–Mn3 pairs at 2.96 Å, none of the Mn2–Mn2 pairs at 3.02 Å and none at 3.92 Å)", "energy_meV_per_magnetic_atom": 0}, {"order": "spins opposed in all of the Mn2–V1 pairs at 2.55 Å, all of the Mn3–V2 pairs at 2.59 Å, none of the Mn2–Mn3 pairs at 2.92 Å, none of the Mn1–Mn3 pairs at 2.96 Å, none of the Mn2–Mn2 pairs at 3.02 Å and all at 3.92 Å", "energy_meV_per_magnetic_atom": 23}, {"order": "spins opposed in all of the Mn2–V1 pairs at 2.55 Å, all of the Mn3–V2 pairs at 2.59 Å, none of the Mn2–Mn3 pairs at 2.92 Å, half of the Mn1–Mn3 pairs at 2.96 Å, none of the Mn2–Mn2 pairs at 3.02 Å and all at 3.92 Å (2.0 μB on only 3/4 of the V)", "energy_meV_per_magnetic_atom": 106}]}, "ground_state": {"method": "r²SCAN", "program": "dft", "energy_above_hull_meV_per_atom": 28}, "notes_on_the_results": {"notes": ["By their coarse meshes of k-points, the list's energies can be several meV off.", "The polarisation is averaged over about 0.1 eV, and is negative since it favours the minority spin.", "Spins are opposed in all of the Mn2–V1 pairs at 2.55 Å and in all of the Mn3–V2 pairs at 2.59 Å.", "This is the lowest state found from 80 collinear starts. The list's distances and energies, per V or Mn atom, are from rougher runs with fewer k-points, on the structure relaxed from parallel spins. Some spins of a parallel start turned over by themselves, so there is no relaxed parallel state to compare with. The list leaves out further states, from +108 up."]}}